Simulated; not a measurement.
{"property": "migration barrier of a dopant or an impurity", "host": "ZnS", "host_structure": "zinc-blende", "guest": "As", "defect": "interstitial As", "charge": 1, "unpaired_electrons": 0, "choice_of_charge": "A rough first look in r²SCAN tried the charges +3, +1, 0 and −1. This one was taken as the lowest of those over part of the gap. It needn't be the stable one at a given Fermi level.", "definition": "The highest point of the lowest path that was found on which the guest can travel without end in at least one direction, counted from the defect's lowest form (a form is a relaxed local minimum), at a fixed charge and spin. As for diffusion in equilibrium, the path needn't pass through that form, though a guest that starts there has to get out of it first. The guest may take a host atom's site while that atom stays beside it (within 3.3 Å for the lowest form, unless the path has a lower one, and about 4.7 Å on the way, or 0.3 Å more in the larger cell). It leaves out the energy to form the defect, and any trapping at others.", "method": "Plane-wave PAW DFT in our DFT code, on the host's r²SCAN lattice, with the supercell fixed and all atoms free. Forms were relaxed from many starts and joined by climbing-image elastic bands, in r²SCAN at 420 eV, in 64 sites with 2×2×2 k-points. The search then went on from its low forms and hops in 216 sites with one mean-value k-point. In all it took 137 relaxations and 92 bands in r²SCAN. r²SCAN's barrier is from single points on the deciding structures, at 520 eV with 2×2×2 k-points. HSE06's adds to each of those the change from r²SCAN to HSE06 in the 64-site cell, where both relaxed the forms and the bands. HSE06 had no search of its own. The barrier has no spin polarisation. Single points at 420 eV, with the searches' k-points, then tested the lowest form and the highest saddle against r²SCAN's triplet and, if that lay under 2.5 eV above, against a start with opposite spins. Warnings about magnetism can come from those. A charged cell has a uniform background, and no correction, which would nearly cancel in a barrier. There is no zero-point, thermal, spin–orbit or added dispersion term.", "known_errors": "Against measured barriers of interstitials, r²SCAN missed 13 in covalent semiconductors, mostly silicon, by 0.11 eV on average (at worst 0.75 too low); 5 of H, Li and He in TiO₂, SnO₂ and In₂O₃ by 0.42 eV on average (at worst 1.15 too low); and 10 loosely measured ones, most in nitrides, by 0.43 eV on average (at worst 1.15 too low). HSE06 did about as well. None was of a halogen or in HfO₂, ZrO₂ or Al₂O₃, and a measured barrier can include trapping or be along a harder direction. The search can miss a lower form or path. A second one, with other random starts and twice the effort, moved 3 of 97 barriers by over 0.1 eV. VASP, on the same structures, came within 0.02 eV of 18 r²SCAN barriers of closed-shell defects in hosts with a gap, on average, and 0.11 at worst.", "migration_barrier_eV": {"r2SCAN": 0.75, "HSE06": 0.82}, "r2SCAN_barrier_is_for_travel": "in all three dimensions", "directions": {"about": "These are r²SCAN's as relaxed, and those by extent count from form A. Directions and planes are in the conventional cell, and stand for their equivalents, which together may span more dimensions than one path does. All but the lowest had a lighter search, and so are upper bounds.", "r2SCAN_barriers_by_extent_of_travel_eV": {"in all three dimensions": 0.75}}, "path": {"about": "Structures and energies here are r²SCAN's as relaxed, before the final single points, and energies count from form A. A letter stands for all of a form's copies by symmetry, and a hop may be taken either way. Up to five of the lowest forms are listed, with those on the path. Other atoms than those named may lie well off their sites.", "forms": {"A": {"r2SCAN_energy_eV": 0.0, "is": "As between the sites. Nearest to the guest are 1 Zn at 2.30 Å and 2 S at 2.33 Å."}, "B": {"r2SCAN_energy_eV": 0.23, "is": "As between the sites. Nearest to the guest are 1 Zn at 2.22 Å and 3 S at 2.50 to 2.51 Å."}, "C": {"r2SCAN_energy_eV": 0.42, "is": "As 0.9 Å from a site of S, with a displaced S atom 2.1 Å from it. Nearest to the guest are 1 S at 2.10 Å and 2 Zn at 2.38 to 2.42 Å."}, "D": {"r2SCAN_energy_eV": 0.43, "is": "As between the sites, with a displaced S atom 2.2 Å from it. Nearest to the guest are 2 S at 2.18 to 2.37 Å and 2 Zn at 2.40 to 2.44 Å."}, "E": {"r2SCAN_energy_eV": 0.66, "is": "As on a site of S, with a displaced S atom 2.3 Å from it. Nearest to the guest are 1 S at 2.29 Å and 3 Zn at 2.40 to 2.49 Å."}}, "hops": [{"hop": 1, "between": ["A", "D"], "largest_moves": "As by 1.6 Å, Zn by 1.1 Å and S by 1.1 Å", "r2SCAN_energies_along_it_eV": [0.0, 0.16, 0.59, 0.75, 0.71, 0.57, 0.43], "is_the_highest": true}, {"hop": 2, "between": ["A", "D"], "largest_moves": "As by 1.6 Å", "r2SCAN_energies_along_it_eV": [0.0, 0.16, 0.44, 0.44, 0.46, 0.61, 0.43]}, {"hop": 3, "between": ["A", "A"], "largest_moves": "As by 1.6 Å, Zn by 1.1 Å and Zn by 1.1 Å", "r2SCAN_energies_along_it_eV": [0.0, 0.24, 0.46, 0.43, 0.49, 0.4, 0.13, 0.0]}], "a_sequence_of_hops_that_repeats": [1, 2, 3], "at_the_highest_saddle": "Nearest to the guest are 1 S at 2.25 Å, 1 Zn at 2.36 Å, 2 S at 2.56 to 2.75 Å and 1 Zn at 2.72 Å."}, "r2SCAN_as_relaxed_by_sites_in_the_supercell_eV": {"64": 0.74, "216": 0.75, "64, for the larger cell's form and saddle": 0.74}, "structures": {"about": "The cells are the host's r²SCAN ones. The atoms are those within 4.5 Å of the guest, in Å from it, as r²SCAN relaxed them. The saddle needn't lie beside the lowest form.", "space_group": "F-43m (216)", "conventional_cell_ang": [[5.389, 0.0, 0.0], [0.0, 5.389, 0.0], [0.0, 0.0, 5.389]], "supercell_ang": [[0.0, -16.167, 0.0], [-16.167, 0.0, 0.0], [0.0, 0.0, -16.167]], "lowest_form": ["As 0.00 0.00 0.00", "Zn 0.59 0.58 2.15", "S -0.84 2.05 -0.72", "S 2.05 -0.84 -0.71", "Zn 0.54 -2.25 -1.94", "Zn -2.25 0.53 -1.94", "Zn -2.08 -2.08 0.95", "S -0.97 -0.97 2.78", "S -0.79 -0.79 -3.21", "S -0.75 -3.46 -0.41", "S -3.46 -0.75 -0.41", "Zn 0.69 3.39 -1.89", "Zn 3.39 0.68 -1.89", "S 2.10 2.10 2.61", "Zn -2.09 3.27 0.96", "Zn 3.27 -2.09 0.97", "S 1.95 1.95 -3.18"], "highest_saddle": ["As 0.00 0.00 0.00", "S 1.90 1.21 -0.17", "Zn -0.33 -0.40 -2.31", "S -1.45 -2.06 -0.43", "Zn 0.06 2.53 1.00", "S -1.33 0.96 2.21", "Zn -2.76 -0.51 0.86", "Zn 2.97 -0.49 1.10", "S 1.44 -1.82 2.27", "Zn 0.06 -3.22 0.95", "Zn 0.06 -0.43 3.56", "S 1.32 -1.72 -3.17", "S -1.29 3.63 -0.50", "S -1.52 1.07 -3.45", "Zn -2.68 2.29 -1.84", "S -3.99 0.91 -0.49", "Zn 2.86 2.41 -1.94", "Zn 2.70 -3.08 -1.79", "S 4.10 -1.77 -0.46"]}, "warnings_in_any_run_including_those_set_aside": {"cutoff_below_recommended": "The cutoff of 420 eV is below the recommended 500 eV.", "neb_end_point": "The last end point is at least 0.327 eV higher than another geometry on the same side of the energy maximum, so the barrier from this end point is underestimated.", "lost_moment": "An atom or the cell lost its initial magnetic moment."}, "run_times": ["a first look at one charge, with several r²SCAN relaxations side by side, in our DFT code (65 atoms): 681 s on 16 vCPUs (AMD EPYC).", "a stretch of the search, which is many r²SCAN relaxations and elastic bands, in our DFT code, 11 runs (65 to 217 atoms): 4,819 to 8,310 s each on 16 vCPUs (AMD EPYC, Intel Xeon).", "r²SCAN single point, in our DFT code, 2 runs (65 atoms): 39 to 51 s each on 16 vCPUs (AMD EPYC).", "r²SCAN single point, at the higher cutoff and on the finer mesh, in our DFT code, 4 runs (217 atoms): 321 to 421 s each on 16 vCPUs (AMD EPYC).", "relaxations in r²SCAN and then in HSE06, in our DFT code (65 atoms): 177 s on 16 vCPUs (AMD EPYC).", "elastic bands in r²SCAN and then in HSE06, with their ends' relaxations, in our DFT code, 3 runs (65 atoms): 1,119 to 2,074 s each on 16 vCPUs (AMD EPYC).", "HSE06 single point, in our DFT code (65 atoms): 114 s on 16 vCPUs (AMD EPYC).", "r²SCAN single points that test a closed shell against spin-polarised states, in our DFT code (217 atoms): 838 s on 16 vCPUs (AMD EPYC).", "r²SCAN and HSE06 single points that test a closed shell against spin-polarised states, in our DFT code, 2 runs (65 atoms): 849 to 1,039 s each on 16 vCPUs (AMD EPYC)."]}